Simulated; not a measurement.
{"formula": "NiP2O6", "space_group": "C2/c", "property": "band gap and magnetic moments under pressure", "method": {"name": "r²SCAN+U (U = 2.4 eV on Ni), from cells of slightly less and more volume with the shape and atoms relaxed, at 0 K", "program": "dft", "known_error": "In our tests of r²SCAN on nine mostly stiff crystals without moments, the gap's dE/d ln V was on average 1.0 eV from the measured one and its dE/dP 7 meV per GPa, though a soft crystal's error per GPa can be many times that, and those tests say nothing of a magnet's slopes."}, "notes": ["The remaining notes are on the crystal's structure and ground state.", "In our tests on oxides of divalent Mn or Ni, the gap in r²SCAN with a U was mostly too narrow, by up to 1.8 eV.", "r²SCAN+U can choose the wrong magnetic order, or give one to a crystal that really has none."], "caution": "Some of these results are doubtful; see the notes after them.", "values": {"gap_slope_with_pressure_meV_per_GPa": null, "gap_slope_with_log_volume_eV": null, "least_direct_gap_slope_with_log_volume_eV": null, "log_moment_slope_with_log_volume": -0.02, "hydrostatic_bulk_modulus_GPa": 74.7}, "structure": {"cell": {"a": 11.643, "b": 8.23, "c": 9.891, "beta": 118.56}, "sites": [["Ni", "4c", 0.25, 0.25, 0], ["Ni", "4e", 0, 0.5569, 0.25], ["P", "8f", 0.0104, 0.2392, 0.4773], ["P", "8f", 0.1974, 0.0081, 0.6977], ["O", "8f", 0.0334, 0.3826, 0.4057], ["O", "8f", 0.0485, 0.2576, 0.9164], ["O", "8f", 0.0753, 0.1089, 0.1522], ["O", "8f", 0.146, 0.1451, 0.5674], ["O", "8f", 0.2002, 0.4158, 0.823], ["O", "8f", 0.2346, 0.0755, 0.8505]], "relaxed_in": "r²SCAN+U (U = 2.4 eV on Ni)", "starting_structure": "a calculated one from the Materials Project"}, "ground_state": {"method": "r²SCAN+U", "program": "dft", "energy_above_hull_meV_per_atom": 0, "band_gap_eV": 4.74, "magnetic_order": "antiferromagnetic"}, "notes_on_the_results": {"notes": ["With 2% less and more volume (steps of 0.02 in ln V), and the shape and atoms relaxed, in the same magnetic order, the pressure changes by +1.55 and −1.44 GPa, which is a bulk modulus of 74.7 GPa. Each 1% of volume changes a by 0.51%, b by 0.21% and c by 0.34%, and the angles too.", "The r²SCAN+U gap changes by +18 meV when squeezed and by −31 meV when stretched. Those make no single slope. The squeezed side alone gives a dE/d ln V of −0.88 eV and the stretched side −1.54, and neither counts as a result.", "The least direct gap changes by +18 meV when squeezed and by −31 meV when stretched. Those make no single slope. The squeezed side alone gives a dE/d ln V of −0.88 eV and the stretched side −1.54, and neither counts as a result.", "The integral of the spin density's size, which is 0.23 μB per atom, changes by +0.04% when squeezed and by −0.04% when stretched, so d ln m/d ln V is −0.02."]}, "run_times": {"this_property": ["r²SCAN+U relaxation in a fixed cell, 7 runs (72 atoms, 60 k-points, spin-polarised): from 96 s (2 steps) to 4.2 min (6 steps) on 16 vCPUs (AMD EPYC), summing to 21 min.", "r²SCAN+U single point with band energies, 3 runs (72 atoms, 60 k-points, bands at 22 k-points, spin-polarised): 83 s to 2.0 min each on 16 vCPUs (AMD EPYC), summing to 5.4 min.", "Together these used 7.1 vCPU-hours."]}}